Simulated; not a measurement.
{"material": "amorphous Si₄₆Al₂₉Sr₂₅ oxide", "family": "silicate glasses and oxynitrides", "design": {"base": "Si", "second": "Al", "second_percent": 29, "third": "Sr", "third_percent": 25, "fourth": null, "fourth_percent": 0, "nitrogen": 0}, "nominal_atomic_percent": {"Al": 11.13, "O": 61.61, "Si": 17.66, "Sr": 9.6}, "method": "The learned potential PET-MAD-S 1.6 cooled 6 melts of about 102 atoms (starting temperature 3700 to 4300 K) at 81 to 94 K/ps, with its pressure corrected to DFT's, to 45% of their starting temperature, and then to 300 K in a few ps. r²SCAN+rVV10 then relaxed each glass's atoms and volume at 0 K. Springs kept the hot anions from pairing. So fast a quench leaves more disorder than a real glass has, and the composition may really crystallise or unmix. VASP then calculated the cells in r²SCAN+rVV10 at one k-point, without spin. A cell counts as relaxed if no force is over 0.15 eV/Å. A learned potential proposes how the ions follow a strain or a field, and directions in which it slides are pinned. That can leave one cell's modulus a fifth too high. The moduli are Voigt's averages, an upper bound. Neighbours are counted within 1.32 times the cation's usual distance to its three nearest anions, and their means are over the cations. The mean bond length averages each kind of bond's median. The formation energy is from the elements' crystals and molecules, whose runs had their own cutoff and k-meshes, with no correction. The electrons' responses are plain r²SCAN's. The spectrum is of independent electrons on a finer mesh, with the empty bands raised by HSE06's shift. Tauc's line is fitted where α is 30,000 to 200,000 per cm, and no gap is given where it ends well below the cells' lowest transitions. The index is at 633 nm, from ε∞ in a finite field, with that spectrum's dispersion.", "check_against_measurements": {"summary": "Against measurements on dense films and bulk glasses of oxides and oxynitrides, this method's mean error, and its root-mean-square error in a change, were: density 1% low and 5% (45 cases); Young's modulus 18% low and 21% (29 cases); index 1% high and 3% (34 cases); dielectric constant κ 3% low and 37% (76 cases); Tauc gap 13% low and 23% (31 cases, and 1 with no value). Over amorphous materials of all sorts, they were 1% high and 2% for 50 bond lengths, and 1% high and 13% for 53 coordination numbers. No formation energy or thermal conductivity was compared.", "properties": {"density": {"bar": "met", "least_change_taken_as_resolved": "12%"}, "Young's modulus": {"bar": "missed, with an error in a change of 21% (23% among films), against a bar of 11% and 64% for predicting no change", "least_change_taken_as_resolved": "26%"}, "refractive index": {"bar": "missed, with an error in a change of 4.1% among films, against a bar of 3.5% and 19% for predicting no change", "least_change_taken_as_resolved": "7%"}, "dielectric constant κ": {"bar": "missed, with an error in a change of 37% (45% among films), against a bar of 15% and 90% for predicting no change", "least_change_taken_as_resolved": "57%"}, "Tauc gap": {"bar": "missed, with an error in a change of 23%, against a bar of 9% and 39% for predicting no change", "least_change_taken_as_resolved": "26%"}, "mean bond length": {"bar": "missed, with an error in a change of 2.7% among films, against a bar of 2% and 22% for predicting no change", "least_change_taken_as_resolved": "4%"}, "mean coordination number": {"bar": "missed, with an error in a change of 13% (15% among films), against a bar of 10% and 69% for predicting no change", "least_change_taken_as_resolved": "17%"}}}, "density_g_per_cm3": {"mean": 3.161, "standard_error": 0.02, "cells": 6}, "youngs_modulus_gpa": {"mean": 75.997, "standard_error": 3.009, "cells": 6}, "refractive_index": {"mean": 1.6, "standard_error": 0.003, "cells": 4}, "static_dielectric_constant": {"mean": 7.573, "standard_error": 0.152, "cells": 4}, "tauc_gap_ev": {"mean": 6.292, "standard_error": 0.037, "cells": 4}, "mean_coordination": {"mean": 4.791, "standard_error": 0.028, "cells": 6}, "mean_bond_length_angstrom": {"mean": 2.029, "standard_error": 0.008, "cells": 6}, "formation_energy_ev_per_atom": {"mean": -3.175, "standard_error": 0.007, "cells": 6}, "reuss_lower_bound_on_youngs_modulus_gpa": 62.13, "neighbours": {"Al": {"O": {"number": 4.103, "median_distance_angstrom": 1.76}}, "O": {"Al": {"number": 0.74, "median_distance_angstrom": 1.76}, "Si": {"number": 1.146, "median_distance_angstrom": 1.628}, "Sr": {"number": 1.101, "median_distance_angstrom": 2.628}}, "Si": {"O": {"number": 4.0, "median_distance_angstrom": 1.628}}, "Sr": {"O": {"number": 7.034, "median_distance_angstrom": 2.628}}}, "spectrum": {"note": "Near and below the gap it includes the defect states that so fast a quench leaves.", "photon_energy_ev": [5.3, 5.8, 6.3, 6.8, 7.3, 7.8, 8.3, 8.8, 9.3], "epsilon_2": [0.003, 0.007, 0.046, 0.106, 0.222, 0.425, 0.734, 1.096, 1.46]}, "notes_on_the_results": {"remarks": ["HSE06's highest filled and lowest empty levels at Γ, which may be a defect's, lie 5.55, 5.42, 4.85, 5.67 eV apart in the cells. It puts the six levels on each side of the gap 1.12 eV further apart, on average, than r²SCAN does.", "Tauc's line is fitted to the cells' mean r²SCAN spectrum of independent electrons, raised by that much, where α is 30,000 to 200,000 cm⁻¹. α first reaches 10,000 cm⁻¹ at 6.40 eV and 100,000 cm⁻¹ at 7.90 eV.", "The cells' own indices are 1.598, 1.610, 1.598, 1.596, and those cells' mean density is 3.153 g/cm³."]}, "run_times": ["melt and quench on the learned potential PET-MAD-S 1.6 (with VASP's single points, to correct its pressure), 6 runs (99 to 104 atoms): 6,743 to 7,274 s each on 4 vCPUs (AMD EPYC).", "r²SCAN+rVV10 relaxation in VASP, 6 runs (99 to 104 atoms): 337 to 1,379 s each on 16 vCPUs (AMD EPYC, Intel Xeon).", "r²SCAN response to a field in VASP, 4 runs (99 to 104 atoms): 1,061 to 1,781 s each on 16 vCPUs (AMD EPYC).", "r²SCAN+rVV10 force constants in VASP, 4 runs (99 to 104 atoms): 447 to 743 s each on 16 vCPUs (AMD EPYC, Intel Xeon).", "r²SCAN+rVV10 elastic constants in VASP, 6 runs (99 to 104 atoms): 1,083 to 1,846 s each on 16 vCPUs (AMD EPYC, Intel Xeon).", "HSE06 levels in VASP, 4 runs (99 to 104 atoms): 148 to 315 s each on 16 vCPUs (AMD EPYC, Intel Xeon).", "r²SCAN optical spectrum in VASP, 4 runs (99 to 104 atoms): 494 to 805 s each on 16 vCPUs (AMD EPYC, Intel Xeon)."]}